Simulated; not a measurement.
{"material": "amorphous SiO₂/largely crystalline HfO₂ with an oxide layer of 50% Sn and 50% Sr", "family": "dipole layers between amorphous silica and largely crystalline hafnia", "design": {"dopant": "Sr", "codopant": "Sn", "share": 50}, "added_cations_1e14_per_cm2": {"Sn": 3.63, "Sr": 3.63}, "method": "Learned potentials made this structure. NEP89 quenched the two films, and PET-MAD relaxed them, and then, with every mass set to 25 u, melted the middle of the stack at 5000 K, held it at 3200 K for 4.5 ps, cooled it to 1400 K in 9 ps and then to 100 K, and relaxed it. r²SCAN at 500 eV (PAW, Γ point, dipole correction) then relaxed it for up to 12 steps, towards 0.12 eV/Å. Atoms tagged 0 stayed where the potentials put them, and those tagged 2 moved as one body. The undoped stacks' and crystalline oxides' values were calculated beforehand in the DFT code, with the same PAW files. A threshold shift is the vacuum step of a blank, which is the same stack with a layer of HfO₂, less this stack's.", "check_against_measurements": "This method missed its check: for six elements, differences between mean shifts were 0.32 V off, where 0.25 was allowed and predicting no change gives 0.44. That supports a large change's direction, and not its size. The other quantities are unchecked. No measured shift was compared for Sn. Measured with Sr alone, in other stacks: the most negative of five caps of unknown dose (Kirsch et al., Applied Physics Letters, 2008), whose shifts were 0.25 to 0.6 V in size (Sivasubramani et al., VLSI Symposium 2007).", "limits": "There is no silicon channel, gate metal or fixed charge, and the layer was put at the interface by hand. The potentials have no explicit long-range electrostatics. PET-MAD's energies favour large dipoles more than r²SCAN's do, so it probably exaggerates differences between layers. The slab's free faces can set its gap. The melt's height is fixed by an assumed volume for each oxide, which the added thickness mostly repeats.", "note": "This is one small glass. Its step scatters from glass to glass by 0.6 to 1.2 V, depending on the layer, so only the mean of many is a prediction. A state's shares are as the DFT code divides it among the atoms, and another division would give other shares.", "zero_of_the_shifts": "The blank only adds HfO₂ to HfO₂, which should shift nothing, yet its vacuum step lies 0.26 ± 0.05 V from that of the stack with no layer, for an unknown cause. So the zero of these shifts is unsure by about that much, and those from the blank were mostly more negative than the measured ones.", "threshold_shift_of_all_cells_V": {"mean": -0.624, "standard_error": 0.077, "cells": 123, "mean_from_the_stack_with_no_layer": -0.378}, "r2SCAN": {"vacuum_step_hafnia_less_silica_eV": -0.416, "slab_gap_eV": 3.447, "highest_filled_state_shares": {"O": 0.95, "Si": 0.0, "Hf": 0.03, "Sn": 0.01, "Sr": 0.0}, "lowest_empty_state_shares": {"O": 0.59, "Si": 0.04, "Hf": 0.06, "Sn": 0.27, "Sr": 0.03}, "threshold_shift_V": -1.206, "largest_force_left_eV_per_angstrom": 0.132, "dopants": {"Sn": {"effective_coordination_number": 5.24, "oxygen_bond_angstrom": 2.039, "share_of_its_oxygens_on_Si": 0.35, "share_of_its_oxygens_on_Hf": 0.6}, "Sr": {"effective_coordination_number": 4.76, "oxygen_bond_angstrom": 2.562, "share_of_its_oxygens_on_Si": 0.47, "share_of_its_oxygens_on_Hf": 0.65}}, "Si_O_Si_bridges": 42, "oxygens_on_one_Si": 12, "O_O_bonds": 0}, "structure_from_the_learned_potentials": {"cell_angstrom": [10.5, 10.5, 29.0], "elements": "O Si O Si O O O Si Si Si Si O O O O O O O Si O O O O O O O O Si Si O O O Si Si Si Si O O O O O Si O Si Si O O Si O O O Si Si Si O O Si O O O O O O O O O O Si Si O O Si O O O O Hf O Hf O Hf O O O O O O O Hf O O O O Hf O Hf Hf Hf Hf Hf O O O O O O O O Hf Hf O O O O O O O O Hf Hf O O Hf O Hf O O Hf O Hf O Hf O O Hf O Hf O Hf Hf O Hf O O O O O O Sn O Sr O O O O Sr O Sn O O Sr Sn Sr Sn", "tags": "11100011011101111000110011011101001011001111000111100000000100000100000112211211111112122112122122112222121111211122211212222222211211212212112211111111111111111111", "positions_angstrom": [[9.078, 5.944, 12.853], [5.618, 5.284, 10.441], [6.063, 2.568, 9.416], [8.991, 2.382, 6.282], [5.299, 9.043, 7.182], [9.316, 6.219, 5.196], [3.043, 7.46, 11.62], [9.392, 1.881, 11.271], [4.609, 7.704, 7.765], [0.397, 4.488, 10.274], [5.124, 2.46, 10.765], [1.905, 10.489, 10.27], [9.418, 9.768, 7.544], [10.253, 2.993, 10.49], [7.042, 5.388, 9.656], [5.524, 6.641, 11.334], [4.303, 5.213, 9.46], [3.86, 3.095, 8.07], [1.38, 1.75, 6.642], [6.755, 5.609, 5.189], [5.381, 3.963, 11.379], [4.494, 7.856, 9.344], [10.026, 8.776, 5.196], [5.055, 3.831, 5.93], [5.554, 4.527, 18.499], [8.228, 1.366, 10.168], [8.08, 2.36, 7.636], [4.462, 7.841, 10.964], [8.41, 6.052, 14.341], [4.711, 4.068, 14.846], [10.437, 7.407, 7.394], [3.097, 9.236, 13.581], [5.292, 5.45, 5.863], [2.692, 6.386, 6.214], [2.761, 1.028, 9.356], [8.342, 5.941, 8.822], [4.964, 9.28, 11.456], [9.734, 5.44, 9.553], [0.071, 2.704, 6.555], [8.96, 0.892, 5.578], [1.765, 4.229, 9.421], [2.189, 8.107, 12.866], [0.956, 5.104, 11.632], [0.598, 9.765, 10.872], [9.948, 10.167, 6.046], [8.339, 5.241, 7.382], [8.464, 3.611, 5.364], [7.306, 1.704, 8.878], [10.088, 0.394, 11.425], [0.916, 8.82, 12.124], [5.696, 1.389, 11.826], [4.161, 2.634, 6.548], [5.199, 0.071, 7.697], [8.218, 5.172, 5.762], [0.951, 0.298, 6.043], [2.693, 2.35, 5.876], [10.4, 7.28, 5.763], [2.547, 5.174, 7.307], [3.906, 0.121, 8.675], [10.27, 8.829, 9.797], [8.208, 7.57, 8.663], [5.4, 6.366, 7.23], [3.919, 6.022, 5.179], [6.625, 0.3, 8.404], [1.715, 1.569, 8.205], [3.589, 2.062, 10.321], [4.995, 1.237, 6.57], [9.597, 8.398, 8.394], [3.162, 4.442, 8.634], [3.12, 7.67, 7.108], [1.366, 6.71, 5.362], [6.047, 4.614, 15.627], [2.253, 1.795, 15.916], [1.77, 9.778, 23.816], [1.77, 6.28, 23.821], [2.508, 9.384, 16.838], [1.438, 2.789, 18.508], [1.768, 2.777, 23.817], [9.134, 1.015, 19.62], [2.809, 6.342, 19.389], [9.241, 7.968, 19.502], [7.587, 0.995, 18.187], [10.492, 1.048, 18.026], [5.324, 6.352, 20.192], [2.727, 9.615, 19.744], [4.175, 4.53, 21.807], [8.126, 3.012, 19.526], [9.424, 4.535, 21.806], [2.92, 8.028, 23.392], [8.094, 9.712, 19.832], [0.053, 9.854, 20.121], [9.428, 8.027, 21.808], [6.704, 3.302, 16.421], [2.917, 1.028, 23.389], [6.695, 1.03, 22.004], [1.229, 9.85, 18.365], [0.334, 9.778, 22.287], [5.585, 6.279, 22.291], [3.854, 7.94, 19.799], [9.461, 4.567, 19.656], [9.421, 1.034, 21.804], [1.45, 4.53, 22.002], [9.461, 9.782, 23.755], [9.459, 2.782, 23.757], [10.453, 6.314, 20.172], [9.462, 6.279, 23.763], [0.1, 8.182, 18.06], [5.297, 9.894, 20.153], [7.246, 9.348, 15.243], [6.477, 9.767, 18.469], [6.699, 4.531, 22.001], [7.641, 8.155, 17.914], [0.109, 2.734, 20.154], [5.076, 8.061, 18.269], [4.171, 1.029, 21.807], [7.022, 6.279, 23.82], [4.212, 9.78, 23.765], [1.416, 3.973, 14.462], [4.371, 0.167, 13.03], [8.166, 1.03, 23.389], [5.744, 9.812, 16.468], [4.212, 6.277, 23.76], [8.171, 8.029, 23.391], [1.454, 8.029, 22.001], [2.917, 4.527, 23.391], [7.018, 2.781, 23.818], [6.702, 8.028, 22.003], [5.581, 2.781, 22.291], [7.02, 9.778, 23.818], [3.88, 1.054, 19.801], [5.343, 2.58, 20.139], [5.582, 9.778, 22.292], [5.923, 6.018, 16.394], [8.129, 6.047, 19.184], [0.332, 2.78, 22.288], [5.009, 1.122, 18.062], [8.169, 4.53, 23.39], [1.446, 1.029, 22.0], [3.759, 0.383, 16.55], [0.334, 6.28, 22.291], [2.779, 2.829, 20.07], [3.858, 4.596, 19.612], [4.176, 8.035, 21.81], [4.208, 2.779, 23.759], [7.222, 4.886, 14.476], [8.856, 2.258, 12.707], [7.86, 7.541, 14.644], [9.769, 5.643, 15.234], [6.367, 6.467, 18.288], [10.494, 4.181, 17.975], [6.932, 2.096, 14.097], [2.737, 4.181, 17.923], [6.345, 10.025, 13.631], [4.585, 1.156, 14.849], [2.539, 1.064, 18.242], [10.277, 1.918, 15.438], [8.492, 0.309, 15.268], [6.476, 2.706, 18.381], [1.645, 6.993, 13.901], [3.083, 1.732, 12.875], [1.274, 6.102, 17.07], [3.132, 2.867, 14.474], [7.328, 9.754, 11.436], [0.444, 5.448, 13.489]]}, "structure_after_r2SCAN": {"cell_angstrom": [10.5, 10.5, 29.0], "elements": "O Si O Si O O O Si Si Si Si O O O O O O O Si O O O O O O O O Si Si O O O Si Si Si Si O O O O O Si O Si Si O O Si O O O Si Si Si O O Si O O O O O O O O O O Si Si O O Si O O O O Hf O Hf O Hf O O O O O O O Hf O O O O Hf O Hf Hf Hf Hf Hf O O O O O O O O Hf Hf O O O O O O O O Hf Hf O O Hf O Hf O O Hf O Hf O Hf O O Hf O Hf O Hf Hf O Hf O O O O O O Sn O Sr O O O O Sr O Sn O O Sr Sn Sr Sn", "tags": "11100011011101111000110011011101001011001111000111100000000100000100000112211211111112122112122122112222121111211122211212222222211211212212112211111111111111111111", "positions_angstrom": [[8.925, 5.873, 12.708], [5.604, 5.305, 10.441], [6.091, 2.565, 9.428], [8.991, 2.382, 6.282], [5.299, 9.043, 7.182], [9.316, 6.219, 5.196], [2.992, 7.55, 11.614], [9.354, 1.906, 11.247], [4.609, 7.704, 7.765], [0.4, 4.554, 10.26], [5.132, 2.472, 10.762], [1.942, 10.448, 10.234], [9.418, 9.768, 7.544], [10.201, 3.096, 10.583], [7.037, 5.412, 9.665], [5.468, 6.651, 11.341], [4.3, 5.229, 9.442], [3.86, 3.095, 8.07], [1.38, 1.75, 6.642], [6.755, 5.609, 5.189], [5.36, 3.978, 11.36], [4.472, 7.868, 9.343], [10.026, 8.776, 5.196], [5.055, 3.831, 5.93], [4.934, 4.788, 18.268], [8.267, 1.336, 10.136], [8.08, 2.36, 7.636], [4.436, 7.872, 10.966], [8.228, 6.099, 14.172], [4.392, 4.337, 14.591], [10.437, 7.407, 7.394], [3.014, 9.283, 13.646], [5.292, 5.45, 5.863], [2.692, 6.386, 6.214], [2.772, 1.036, 9.352], [8.342, 5.941, 8.822], [4.95, 9.299, 11.476], [9.745, 5.459, 9.496], [0.071, 2.704, 6.555], [8.96, 0.892, 5.578], [1.767, 4.209, 9.432], [2.151, 8.142, 12.89], [0.917, 5.325, 11.544], [0.618, 9.788, 10.848], [9.948, 10.167, 6.046], [8.339, 5.241, 7.382], [8.464, 3.611, 5.364], [7.313, 1.686, 8.873], [10.2, 0.488, 11.438], [0.87, 8.926, 12.186], [5.649, 1.408, 11.848], [4.161, 2.634, 6.548], [5.199, 0.071, 7.697], [8.218, 5.172, 5.762], [0.951, 0.298, 6.043], [2.693, 2.35, 5.876], [10.4, 7.28, 5.763], [2.547, 5.174, 7.307], [3.906, 0.121, 8.675], [10.275, 8.852, 9.798], [8.208, 7.57, 8.663], [5.4, 6.366, 7.23], [3.919, 6.022, 5.179], [6.625, 0.3, 8.404], [1.715, 1.569, 8.205], [3.596, 2.083, 10.306], [4.995, 1.237, 6.57], [9.597, 8.398, 8.394], [3.162, 4.442, 8.634], [3.12, 7.67, 7.108], [1.366, 6.71, 5.362], [5.734, 4.8, 15.404], [1.988, 1.726, 15.501], [1.13, 10.031, 23.652], [1.131, 6.533, 23.656], [1.97, 9.593, 16.662], [0.791, 3.026, 18.362], [1.128, 3.031, 23.652], [8.56, 1.272, 19.466], [2.233, 6.604, 19.19], [8.734, 8.242, 19.336], [7.018, 1.263, 18.053], [9.932, 1.301, 17.968], [4.72, 6.586, 20.015], [2.149, 9.871, 19.555], [3.535, 4.784, 21.642], [7.504, 3.304, 19.366], [8.784, 4.789, 21.641], [2.28, 8.282, 23.227], [7.501, 9.908, 19.635], [-0.541, 10.067, 19.947], [8.788, 8.281, 21.643], [6.237, 3.506, 16.31], [2.277, 1.282, 23.224], [6.055, 1.284, 21.839], [0.673, 10.133, 18.176], [-0.306, 10.031, 22.122], [4.945, 6.533, 22.126], [3.292, 8.188, 19.628], [8.842, 4.845, 19.515], [8.781, 1.288, 21.64], [0.81, 4.784, 21.838], [8.821, 10.035, 23.59], [8.819, 3.036, 23.592], [9.852, 6.59, 20.018], [8.822, 6.533, 23.598], [-0.43, 8.444, 17.881], [4.691, 10.125, 19.978], [7.058, 9.215, 15.403], [5.922, 10.023, 18.309], [6.059, 4.784, 21.836], [7.15, 8.469, 17.499], [-0.542, 2.994, 20.005], [4.568, 8.279, 18.096], [3.531, 1.283, 21.642], [6.382, 6.533, 23.655], [3.572, 10.034, 23.6], [1.229, 3.904, 14.088], [4.31, 0.208, 13.021], [7.526, 1.284, 23.224], [5.348, 10.024, 16.297], [3.572, 6.531, 23.595], [7.531, 8.282, 23.226], [0.814, 8.282, 21.836], [2.277, 4.781, 23.226], [6.378, 3.035, 23.653], [6.062, 8.282, 21.838], [4.941, 3.034, 22.126], [6.38, 10.032, 23.653], [3.254, 1.298, 19.617], [4.695, 2.871, 19.942], [4.942, 10.032, 22.127], [5.633, 6.23, 16.154], [7.533, 6.389, 19.018], [-0.308, 3.034, 22.123], [4.472, 1.307, 17.916], [7.529, 4.784, 23.226], [0.806, 1.282, 21.835], [3.363, 0.487, 16.354], [-0.306, 6.534, 22.126], [2.133, 3.06, 19.909], [3.246, 4.82, 19.43], [3.537, 8.289, 21.645], [3.568, 3.033, 23.594], [7.032, 4.969, 14.381], [8.77, 2.077, 12.711], [7.649, 7.601, 14.361], [9.596, 5.84, 15.09], [5.794, 6.676, 18.086], [9.947, 4.525, 17.912], [6.948, 1.976, 14.432], [2.162, 4.372, 17.749], [6.156, 10.078, 13.761], [4.443, 1.417, 14.734], [1.979, 1.341, 17.998], [10.626, 0.9, 14.156], [8.46, 0.021, 15.159], [5.88, 2.964, 18.239], [1.535, 7.031, 13.874], [2.816, 1.596, 12.777], [0.777, 6.379, 16.999], [2.976, 2.939, 14.244], [7.298, 9.788, 11.741], [0.306, 5.507, 13.403]]}, "run_times": ["melt and quench of 2 cells with the learned potential PET-MAD, 64 runs (164 atoms): 2,154 to 6,388 s each on 4 vCPUs (AMD EPYC, Intel Xeon).", "r²SCAN relaxation, 127 runs (164 atoms): 113 to 1,072 s each on 16 vCPUs (AMD EPYC, Intel Xeon).", "HSE06 single point, 3 runs (164 atoms): 432 to 1,224 s each on 16 vCPUs (AMD EPYC, Intel Xeon)."]}